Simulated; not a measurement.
{"formula": "C12H8Cl2FeO4S8", "space_group": "P-1", "property": "orbital make-up of the electronic states", "method": {"name": "r²SCAN+rVV10, with Löwdin's projections of the states", "program": "our DFT code", "known_error": "In our tests on 61 crystals, our DFT code and VASP agreed within 0.05 eV on a centre and 1 point on a share nine times in ten, but another choice of orbitals often changes a share by 10 to 60% of itself, and typically moves a centre by 0.1 eV, or by 0.3 for an early metal's d and 0.7 for a metal's p."}, "notes": ["Our DFT code projects the states on free atoms' orbitals, made orthogonal by Löwdin's method, and our own script averages over energy, so counts and shares are approximate.", "A shell's centre is the mean energy of the middle 80% of its filled states, over all its element's atoms, and its marks are the means around their 10% and 90% points. Its count includes its share of the bonds, so a formally empty shell has one too.", "What a shell has below the lowest energy that is counted, as in the 2s bands of N, O and F, is left out, so its count can be short.", "Energies are from the valence-band top, and states are counted down to −12 eV. A shell may have gaps between its marks, so its centre is a mean and needn't be a level. Weight in a distant band can pull a mark far out, and the centre too.", "The shares of the highest filled and the lowest empty state are means over any states that are degenerate with them. Those within 0.3 eV can differ, since a flatter band nearby can outweigh that state.", "The rest of the states lies in shells that aren't named, such as most elements' outer s, or in no orbital, as between the atoms. Most metals' empty p shells aren't projected on, so their neighbours' counts and shares take in part of that weight.", "The remaining notes are on the crystal's structure and ground state.", "Without a U, the gap in r²SCAN+rVV10 of a compound with moments on an open d shell can be several times too narrow.", "r²SCAN+rVV10 can choose the wrong magnetic order, or give one to a crystal that really has none."], "values": {"filled_shells": {"Fe 3d": {"electrons_per_atom": 5.8, "centre_eV": -5.56, "lower_mark_eV": -7.3, "upper_mark_eV": -2.6}, "H 1s": {"electrons_per_atom": 0.6, "centre_eV": -6.5, "lower_mark_eV": -9.5, "upper_mark_eV": -3.8}, "C 2p": {"electrons_per_atom": 2.4, "centre_eV": -6.45, "lower_mark_eV": -9.2, "upper_mark_eV": -3.1}, "O 2p": {"electrons_per_atom": 4.6, "centre_eV": -5.52, "lower_mark_eV": -9.3, "upper_mark_eV": -2.7}, "S 3p": {"electrons_per_atom": 3.7, "centre_eV": -4.69, "lower_mark_eV": -8.4, "upper_mark_eV": -1.6}, "Cl 3p": {"electrons_per_atom": 5.6, "centre_eV": -3.1, "lower_mark_eV": -5.0, "upper_mark_eV": -2.2}}, "shares_within_0.3_eV_of_the_valence_band_top_percent": {"S 3p": 61, "C 2p": 34, "Fe 3d": 1, "the rest": 4}, "shares_within_0.3_eV_of_the_conduction_band_bottom_percent": {"Fe 3d": 65, "S 3p": 15, "C 2p": 9, "Cl 3p": 6, "O 2p": 3, "the rest": 2}, "shares_of_the_highest_filled_state_percent": {"S 3p": 61, "C 2p": 33, "Fe 3d": 1, "the rest": 3}, "shares_of_the_lowest_empty_state_percent": {"S 3p": 60, "C 2p": 35, "Fe 3d": 1, "the rest": 3}}, "structure": {"cell": {"a": 8.871, "b": 11.316, "c": 11.31, "alpha": 111.87, "beta": 103.59, "gamma": 100.62}, "sites": [["Fe", "2i", 0.1761, 0.376, 0.3509], ["H", "2i", 0.0376, 0.6144, 0.1276], ["H", "2i", 0.1248, 0.6839, 0.306], ["H", "2i", 0.1327, 0.4923, 0.771], ["H", "2i", 0.1541, 0.3363, 0.6727], ["H", "2i", 0.1666, 0.0877, 0.4871], ["H", "2i", 0.2261, 0.1641, 0.6661], ["H", "2i", 0.426, 0.2624, 0.5784], ["H", "2i", 0.4619, 0.1064, 0.5068], ["C", "2i", 0.0221, 0.6722, 0.223], ["C", "2i", 0.0456, 0.568, 0.5068], ["C", "2i", 0.1347, 0.3943, 0.7661], ["C", "2i", 0.1421, 0.181, 0.8718], ["C", "2i", 0.2563, 0.1032, 0.5803], ["C", "2i", 0.2779, 0.2903, 0.9328], ["C", "2i", 0.3466, 0.129, 0.0319], ["C", "2i", 0.3967, 0.9695, 0.7079], ["C", "2i", 0.4213, 0.0709, 0.1071], ["C", "2i", 0.4245, 0.1695, 0.5871], ["C", "2i", 0.4687, 0.9206, 0.225], ["C", "2i", 0.4873, 0.4912, 0.5615], ["O", "2i", 0.0072, 0.6667, 0.5749], ["O", "2i", 0.1494, 0.569, 0.449], ["O", "2i", 0.3447, 0.4408, 0.5517], ["O", "2i", 0.3867, 0.4719, 0.3387], ["S", "2i", 0.0414, 0.8416, 0.244], ["S", "2i", 0.1514, 0.052, 0.9186], ["S", "2i", 0.2273, 0.9381, 0.5732], ["S", "2i", 0.3088, 0.4358, 0.911], ["S", "2i", 0.3221, 0.9168, 0.0905], ["S", "2i", 0.3913, 0.8475, 0.7672], ["S", "2i", 0.4241, 0.7778, 0.2502], ["S", "2i", 0.439, 0.2855, 0.0508], ["Cl", "2i", 0.0251, 0.3427, 0.1442], ["Cl", "2i", 0.2093, 0.1716, 0.3011]], "relaxed_in": "r²SCAN+rVV10", "starting_structure": "a measured one from the Crystallography Open Database"}, "ground_state": {"method": "r²SCAN+rVV10", "program": "our DFT code", "energy_above_hull_meV_per_atom": 231, "magnetic_order": "antiferromagnetic"}, "run_times": {"this_property": ["Our DFT code, r²SCAN+rVV10 single point with density of states (70 atoms, 36 k-points, 252-point k-mesh for the density of states, spin-polarised): 25 min on 16 vCPUs (AMD EPYC)."]}}